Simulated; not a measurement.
{"formula": "WO3", "space_group": "Pbcm", "property": "quasiparticle band gap", "method": {"name": "G₀W₀ from r²SCAN, without phonons or spin–orbit coupling, but for the values that name the coupling", "program": "dft", "known_error": "In our tests on 47 oxides of early transition metals, G₀W₀ from r²SCAN was nearly always too wide: by 0.3 eV on average against ten band gaps, and by 1.2 against 37 edges of absorption. With Ti, V or Cr that is probably partly because our basis is incomplete."}, "notes": ["For the gap with spin–orbit coupling, each band edge is moved as the coupling moves it in r²SCAN.", "Excitons absorb light below this gap: by some tens of meV in a covalent semiconductor, by up to several tenths of an eV in an oxide, and by 1 to 4 eV where molecular ions or separate groups, such as NO₂⁻ or VO₄³⁻, hold them.", "The DFT code gives the quasiparticle levels, and our own scripts extrapolate them in plane waves and k-points and interpolate them onto a denser mesh of k-points.", "Coordinates of k are in the reciprocal axes of the conventional cell."], "caution": "Some of these results are doubtful; see the notes after them.", "structure": {"cell": {"a": 3.907, "b": 7.673, "c": 7.45}, "sites": [["W", "4d", 0.0608, 0.0298, 0.25], ["O", "4a", 0, 0, 0], ["O", "4d", 0.0076, 0.2598, 0.25], ["O", "4d", 0.4906, 0.5132, 0.25]], "relaxed_in": "r²SCAN", "starting_structure": "a calculated one from the Materials Project"}, "values": {"band_gap_eV": 2.83, "gap_type": "indirect, but nearly direct", "valence_top_at": "zone-boundary point k = (0.5, 0, 0)", "conduction_bottom_at": "Γ", "least_direct_gap_eV": 2.84, "least_direct_gap_at": "Γ", "numerical_error_eV": 0.07, "quasiparticle_weight_at_valence_top": 0.73, "quasiparticle_weight_at_conduction_bottom": 0.79, "gap_between_the_same_states_in_r²SCAN_eV": 1.7, "gap_between_the_same_states_with_bare_exchange_eV": 11.0, "band_gap_with_spin_orbit_eV": 2.73, "least_direct_gap_with_spin_orbit_eV": 2.75}, "measured": ["Measured on WO3 (P21/c): band gap 2.68 eV (bulk).", "Measured on WO3 (P21/c): band gap 2.7 eV (n-type).", "Measured on WO3 (P21/c): band gap 2.7 eV (indirect).", "Measured on WO3 (P21/c): smallest direct gap 3.5 eV (direct optical gap, photoelectrochemical)."], "ground_state": {"method": "r²SCAN", "program": "dft", "energy_above_hull_meV_per_atom": 0, "band_gap_eV": 1.7, "band_gap_with_spin_orbit_eV": 1.61, "magnetic_order": "none"}, "notes_on_the_results": {"notes": ["Other k-points, in another valley or along a flat band, lie so near an edge in energy that whether the gap is direct is too close to tell. Taken at face value, the valence band is 0.01 eV lower at Γ than at the zone-boundary point k = (0.5, 0, 0), and the conduction band is 0.05 eV higher at the zone-boundary point k = (0.5, 0, 0) than at Γ.", "In r²SCAN the valence-band top is at Γ, where G₀W₀'s band is too near its own top to tell which is higher.", "On 32 k-points, with the screening and the empty bands cut off at 100 eV, G₀W₀'s gap is an unconverged 2.55 eV. Extrapolating the mesh, from 16 and 32 points, changes that by +0.02 eV. Extrapolating the basis, by runs with harder PAW files and cutoffs of up to 260 eV on a coarser mesh, and by a remainder that is fitted to higher cutoffs in small cells, changes it by +0.27 eV. The numerical error is about ±0.07 eV, mostly from the basis."]}, "run_times": {"this_property": ["G₀W₀@r²SCAN quasiparticle energies with their ground state, 4 runs (16 atoms): from 8 s (2 k-points, 571 bands, 100 eV screening cutoff) to 37 s (16 k-points, 571 bands, 100 eV screening cutoff) on 4 vCPUs (AMD EPYC), summing to 97 s.", "G₀W₀@r²SCAN quasiparticle energies with their ground state, 2 runs (16 atoms): 24 s (32 k-points, 571 bands, 100 eV screening cutoff) and 32 s (2 k-points, 2,218 bands, 260 eV screening cutoff) on 16 vCPUs (AMD EPYC).", "r²SCAN single point with band energies (16 atoms, 54 k-points, bands at 7 k-points): 7 s on 4 vCPUs (AMD EPYC).", "r²SCAN+SOC single point with band energies (16 atoms, 54 k-points, with a search for the band edges over many further k-points): 17 s on 16 vCPUs (AMD EPYC).", "Together these used 26 vCPU-minutes."]}}